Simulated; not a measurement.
{"series": "Ce on Zn in MgZnO₂", "what_changes": "the dopant's concentration, and with it the shape of its ordered array", "about": "These values are gathered from the members' own records, and the series may have further members that aren't given here. A pair of members is compared in the methods that have both. The methods disagree on it if two put it in opposite orders, each by more than any stated margin, and it's otherwise too close to tell if one is within that margin. Signs are counted likewise. A percentage is null where the mean size is within the margin. Agreement between methods doesn't show that they're right.", "quantities": [{"quantity": "free electrons for each dopant, with holes negative", "methods_and_checks": ["Plane-wave PAW calculations in VASP 6.6.1 (our patched build) of ordered supercells with the undoped lattice, on r²SCAN's structures (with rVV10 in a layered host), with no spin–orbit coupling. Our own script unfolds their bands onto the host's."], "members": [{"member": "3.12% of the Zn sites (6.6×10²⁰ cm⁻³)", "note": "In r²SCAN, TASK and LAK it has a moment.", "r²SCAN": 1.0, "TASK": 1.0, "LAK": 1.0}, {"member": "6.25% of the Zn sites (1.3×10²¹ cm⁻³)", "note": "In HSE06, r²SCAN, TASK and LAK it has a moment. In TASK it mixes so much with the band that its mass is rough.", "HSE06": 1.0, "r²SCAN": 1.0, "TASK": 1.0, "LAK": 1.0}, {"member": "12.5% of the Zn sites (2.6×10²¹ cm⁻³)", "note": "In HSE06, r²SCAN, TASK and LAK it has a moment. In r²SCAN its own states pin the Fermi level, so its carriers are a rough estimate, which is very sensitive to its bonds and the k-mesh. In TASK its carriers are neither clearly free nor clearly bound. In TASK a band edge isn't well defined. In LAK it mixes so much with the band that its mass is rough.", "HSE06": 1.0, "r²SCAN": 0.75, "LAK": 1.0}], "agreement": {"margin": 0.15, "all methods": {"on_each_member's_sign": {"agree": 3, "disagree": 0}, "on_each_pair's_order": {"agree": 0, "disagree": 0, "too_close_to_tell": 3}}, "LAK against r²SCAN": {"on_each_member's_sign": {"agree": 3, "disagree": 0}, "on_each_pair's_order": {"agree": 0, "disagree": 0, "too_close_to_tell": 3}, "mean_difference": 0.0833, "mean_absolute_difference_as_percent_of_the_mean_size": 9.1, "mean_absolute_difference_in_changes_between_members_as_percent_of_their_mean_size": 100.0}, "TASK against r²SCAN": {"on_each_member's_sign": {"agree": 2, "disagree": 0}, "on_each_pair's_order": {"agree": 0, "disagree": 0, "too_close_to_tell": 1}, "mean_difference": 0.0, "mean_absolute_difference_as_percent_of_the_mean_size": 0.0, "mean_absolute_difference_in_changes_between_members_as_percent_of_their_mean_size": null}, "HSE06 against r²SCAN": {"on_each_member's_sign": {"agree": 2, "disagree": 0}, "on_each_pair's_order": {"agree": 0, "disagree": 0, "too_close_to_tell": 1}, "mean_difference": 0.125, "mean_absolute_difference_as_percent_of_the_mean_size": 14.3, "mean_absolute_difference_in_changes_between_members_as_percent_of_their_mean_size": 100.0}}}, {"quantity": "the change in the gap between the host's band edges, at the undoped lattice, in eV", "methods_and_checks": ["Plane-wave PAW calculations in VASP 6.6.1 (our patched build) of ordered supercells with the undoped lattice, on r²SCAN's structures (with rVV10 in a layered host), with no spin–orbit coupling. Our own script unfolds their bands onto the host's. None of these functionals has the carriers' dynamical screening, which narrows a real doped crystal's gap, and only the hybrid has part of their exchange. The gap's narrowing by carriers missed our check: for Si in β-Ga₂O₃ and Zn in GaAs, HSE06 gave only about 12% of that inferred from measurements, and the meta-GGAs about 5%. For 11 isovalent dopants in tetrahedral hosts and In₂O₃, HSE06's change of gap, with the lattice free, always had the measured sign, and a median error of 0.02 eV, or 18% (15 to 34% in the meta-GGAs). It missed our check on the differences between one host's dopants. The array's shape matters. For 147 dopants in two shapes of cell, scaled to one concentration, r²SCAN's change of gap differed by a median of 0.012 eV (28% of it), and for one in ten by over 0.04 eV, or more than its own size. The edges are the host's own, at Γ and at Γ, and each is the mean of any states that the dopant splits, at one k-point of the cell. Its own states, a split-off one or another valley may lie further into the gap."], "members": [{"member": "3.12% of the Zn sites (6.6×10²⁰ cm⁻³)", "note": "In r²SCAN, TASK and LAK it has a moment.", "r²SCAN": 0.021, "TASK": -0.019, "LAK": 0.028}, {"member": "6.25% of the Zn sites (1.3×10²¹ cm⁻³)", "note": "In HSE06, r²SCAN, TASK and LAK it has a moment. In TASK it mixes so much with the band that its mass is rough.", "HSE06": -0.063, "r²SCAN": 0.068, "TASK": 0.008, "LAK": 0.085}, {"member": "12.5% of the Zn sites (2.6×10²¹ cm⁻³)", "note": "In HSE06, r²SCAN, TASK and LAK it has a moment. In r²SCAN its own states pin the Fermi level, so its carriers are a rough estimate, which is very sensitive to its bonds and the k-mesh. In TASK its carriers are neither clearly free nor clearly bound. In TASK a band edge isn't well defined. In LAK it mixes so much with the band that its mass is rough.", "HSE06": -0.034, "r²SCAN": 0.218, "LAK": 0.246}], "agreement": {"margin": 0.01, "all methods": {"on_each_member's_sign": {"agree": 0, "disagree": 3}, "on_each_pair's_order": {"agree": 3, "disagree": 0}}, "LAK against r²SCAN": {"on_each_member's_sign": {"agree": 3, "disagree": 0}, "on_each_pair's_order": {"agree": 3, "disagree": 0}, "mean_difference": 0.0173, "mean_absolute_difference_as_percent_of_the_mean_size": 16.9, "mean_absolute_difference_in_changes_between_members_as_percent_of_their_mean_size": 10.7}, "TASK against r²SCAN": {"on_each_member's_sign": {"agree": 0, "disagree": 1, "too_close_to_tell": 1}, "on_each_pair's_order": {"agree": 1, "disagree": 0}, "mean_difference": -0.05, "mean_absolute_difference_as_percent_of_the_mean_size": 112.4, "mean_absolute_difference_in_changes_between_members_as_percent_of_their_mean_size": 42.6}, "HSE06 against r²SCAN": {"on_each_member's_sign": {"agree": 0, "disagree": 2}, "on_each_pair's_order": {"agree": 1, "disagree": 0}, "mean_difference": -0.192, "mean_absolute_difference_as_percent_of_the_mean_size": 133.9, "mean_absolute_difference_in_changes_between_members_as_percent_of_their_mean_size": 80.7}}}, {"quantity": "the change in the gap once the lattice is free, in eV", "methods_and_checks": ["Plane-wave PAW calculations in VASP 6.6.1 (our patched build) of ordered supercells with the undoped lattice, on r²SCAN's structures (with rVV10 in a layered host), with no spin–orbit coupling. Our own script unfolds their bands onto the host's. None of these functionals has the carriers' dynamical screening, which narrows a real doped crystal's gap, and only the hybrid has part of their exchange. The gap's narrowing by carriers missed our check: for Si in β-Ga₂O₃ and Zn in GaAs, HSE06 gave only about 12% of that inferred from measurements, and the meta-GGAs about 5%. For 11 isovalent dopants in tetrahedral hosts and In₂O₃, HSE06's change of gap, with the lattice free, always had the measured sign, and a median error of 0.02 eV, or 18% (15 to 34% in the meta-GGAs). It missed our check on the differences between one host's dopants. The array's shape matters. For 147 dopants in two shapes of cell, scaled to one concentration, r²SCAN's change of gap differed by a median of 0.012 eV (28% of it), and for one in ten by over 0.04 eV, or more than its own size. The edges are the host's own, at Γ and at Γ, and each is the mean of any states that the dopant splits, at one k-point of the cell. Its own states, a split-off one or another valley may lie further into the gap. To that is added the undoped host's change of gap, in r²SCAN, under the strain that would free the doped cell."], "members": [{"member": "3.12% of the Zn sites (6.6×10²⁰ cm⁻³)", "note": "In r²SCAN, TASK and LAK it has a moment.", "r²SCAN": -0.019, "TASK": -0.058, "LAK": -0.011}, {"member": "6.25% of the Zn sites (1.3×10²¹ cm⁻³)", "note": "In HSE06, r²SCAN, TASK and LAK it has a moment. In TASK it mixes so much with the band that its mass is rough.", "HSE06": -0.139, "r²SCAN": -0.008, "TASK": -0.069, "LAK": 0.008}, {"member": "12.5% of the Zn sites (2.6×10²¹ cm⁻³)", "note": "In HSE06, r²SCAN, TASK and LAK it has a moment. In r²SCAN its own states pin the Fermi level, so its carriers are a rough estimate, which is very sensitive to its bonds and the k-mesh. In TASK its carriers are neither clearly free nor clearly bound. In TASK a band edge isn't well defined. In LAK it mixes so much with the band that its mass is rough.", "HSE06": -0.184, "r²SCAN": 0.068, "LAK": 0.096}], "agreement": {"margin": 0.01, "all methods": {"on_each_member's_sign": {"agree": 1, "disagree": 1, "too_close_to_tell": 1}, "on_each_pair's_order": {"agree": 1, "disagree": 2}}, "LAK against r²SCAN": {"on_each_member's_sign": {"agree": 2, "disagree": 0, "too_close_to_tell": 1}, "on_each_pair's_order": {"agree": 3, "disagree": 0}, "mean_difference": 0.0173, "mean_absolute_difference_as_percent_of_the_mean_size": 54.7, "mean_absolute_difference_in_changes_between_members_as_percent_of_their_mean_size": 23.0}, "TASK against r²SCAN": {"on_each_member's_sign": {"agree": 1, "disagree": 0, "too_close_to_tell": 1}, "on_each_pair's_order": {"agree": 0, "disagree": 1}, "mean_difference": -0.05, "mean_absolute_difference_as_percent_of_the_mean_size": 370.4, "mean_absolute_difference_in_changes_between_members_as_percent_of_their_mean_size": 200.0}, "HSE06 against r²SCAN": {"on_each_member's_sign": {"agree": 0, "disagree": 1, "too_close_to_tell": 1}, "on_each_pair's_order": {"agree": 0, "disagree": 1}, "mean_difference": -0.192, "mean_absolute_difference_as_percent_of_the_mean_size": 503.9, "mean_absolute_difference_in_changes_between_members_as_percent_of_their_mean_size": 159.2}}}, {"quantity": "the Fermi level's depth into the conduction band, in eV", "methods_and_checks": ["Plane-wave PAW calculations in VASP 6.6.1 (our patched build) of ordered supercells with the undoped lattice, on r²SCAN's structures (with rVV10 in a layered host), with no spin–orbit coupling. Our own script unfolds their bands onto the host's. The rise of the absorption edge, or of the Fermi level over the valence edge, missed our check: for 10 donors in oxides and GaN, HSE06's was always above the measured one, by a median of 0.24 eV, or 82%, and the meta-GGAs' by 0.23 to 0.29 eV. It had the right order in 39 of the 41 pairs of one lab's samples that differ by over 0.05 eV. Between two shapes of cell, for 120 donors and acceptors in r²SCAN, the dopant's effect on the Fermi level differed by a median of 0.006 eV (2% of its depth), and for one in ten by over 0.04 eV (9%). Its effect on the mass differed by under 4% of the mass for nine in ten."], "members": [{"member": "3.12% of the Zn sites (6.6×10²⁰ cm⁻³)", "note": "In r²SCAN, TASK and LAK it has a moment.", "TASK": 0.652, "LAK": 0.714}, {"member": "6.25% of the Zn sites (1.3×10²¹ cm⁻³)", "note": "In HSE06, r²SCAN, TASK and LAK it has a moment. In TASK it mixes so much with the band that its mass is rough.", "HSE06": 1.097, "r²SCAN": 1.032, "TASK": 0.935, "LAK": 1.016}, {"member": "12.5% of the Zn sites (2.6×10²¹ cm⁻³)", "note": "In HSE06, r²SCAN, TASK and LAK it has a moment. In r²SCAN its own states pin the Fermi level, so its carriers are a rough estimate, which is very sensitive to its bonds and the k-mesh. In TASK its carriers are neither clearly free nor clearly bound. In TASK a band edge isn't well defined. In LAK it mixes so much with the band that its mass is rough.", "HSE06": 1.541, "r²SCAN": 1.352, "LAK": 1.339}], "agreement": {"margin": 0.03, "all methods": {"on_each_member's_sign": {"agree": 3, "disagree": 0}, "on_each_pair's_order": {"agree": 2, "disagree": 0}}, "TASK against LAK": {"on_each_member's_sign": {"agree": 2, "disagree": 0}, "on_each_pair's_order": {"agree": 1, "disagree": 0}, "mean_difference": -0.0715, "mean_absolute_difference_as_percent_of_the_mean_size": 8.3, "mean_absolute_difference_in_changes_between_members_as_percent_of_their_mean_size": 6.3}, "HSE06 against LAK": {"on_each_member's_sign": {"agree": 2, "disagree": 0}, "on_each_pair's_order": {"agree": 1, "disagree": 0}, "mean_difference": 0.141, "mean_absolute_difference_as_percent_of_the_mean_size": 12.0, "mean_absolute_difference_in_changes_between_members_as_percent_of_their_mean_size": 37.5}, "r²SCAN against LAK": {"on_each_member's_sign": {"agree": 2, "disagree": 0}, "on_each_pair's_order": {"agree": 1, "disagree": 0}, "mean_difference": 0.0145, "mean_absolute_difference_as_percent_of_the_mean_size": 1.2, "mean_absolute_difference_in_changes_between_members_as_percent_of_their_mean_size": 0.9}}}, {"quantity": "the electrons' optical mass, in free electron masses", "methods_and_checks": ["Plane-wave PAW calculations in VASP 6.6.1 (our patched build) of ordered supercells with the undoped lattice, on r²SCAN's structures (with rVV10 in a layered host), with no spin–orbit coupling. Our own script unfolds their bands onto the host's. The masses missed our check against measured plasma energies: for 10 pairs of host and dopant, HSE06's median error was 32%, and the meta-GGAs' 19 to 34%. In HSE06, Mo in In₂O₃ got no mass, and counts as a miss. P in Ge was within 1%, Sn in In₂O₃ about 10% too light, C in GaAs 45% too heavy, and Nb in SrTiO₃ 65% too light. Two labs' masses for Al in ZnO themselves differ by a factor of 1.8. Between two shapes of cell, for 120 donors and acceptors in r²SCAN, the dopant's effect on the Fermi level differed by a median of 0.006 eV (2% of its depth), and for one in ten by over 0.04 eV (9%). Its effect on the mass differed by under 4% of the mass for nine in ten."], "members": [{"member": "3.12% of the Zn sites (6.6×10²⁰ cm⁻³)", "note": "In r²SCAN, TASK and LAK it has a moment.", "TASK": 0.505, "LAK": 0.461}, {"member": "6.25% of the Zn sites (1.3×10²¹ cm⁻³)", "note": "In HSE06, r²SCAN, TASK and LAK it has a moment. In TASK it mixes so much with the band that its mass is rough.", "HSE06": 0.486, "r²SCAN": 0.548, "TASK": 0.621, "LAK": 0.552}, {"member": "12.5% of the Zn sites (2.6×10²¹ cm⁻³)", "note": "In HSE06, r²SCAN, TASK and LAK it has a moment. In r²SCAN its own states pin the Fermi level, so its carriers are a rough estimate, which is very sensitive to its bonds and the k-mesh. In TASK its carriers are neither clearly free nor clearly bound. In TASK a band edge isn't well defined. In LAK it mixes so much with the band that its mass is rough.", "HSE06": 0.581, "LAK": 0.735}], "agreement": {"margin": 0.05, "all methods": {"on_each_member's_sign": {"agree": 3, "disagree": 0}, "on_each_pair's_order": {"agree": 2, "disagree": 0}}, "TASK against LAK": {"on_each_member's_sign": {"agree": 2, "disagree": 0}, "on_each_pair's_order": {"agree": 1, "disagree": 0}, "mean_difference": 0.0565, "mean_absolute_difference_as_percent_of_the_mean_size": 11.2, "mean_absolute_difference_in_changes_between_members_as_percent_of_their_mean_size": 27.5}, "HSE06 against LAK": {"on_each_member's_sign": {"agree": 2, "disagree": 0}, "on_each_pair's_order": {"agree": 1, "disagree": 0}, "mean_difference": -0.11, "mean_absolute_difference_as_percent_of_the_mean_size": 17.1, "mean_absolute_difference_in_changes_between_members_as_percent_of_their_mean_size": 48.1}}}, {"quantity": "the electrons' optical mass over that of the undoped host's rigid bands with as many, less one, in %", "methods_and_checks": ["Plane-wave PAW calculations in VASP 6.6.1 (our patched build) of ordered supercells with the undoped lattice, on r²SCAN's structures (with rVV10 in a layered host), with no spin–orbit coupling. Our own script unfolds their bands onto the host's. Between two shapes of cell, for 120 donors and acceptors in r²SCAN, the dopant's effect on the Fermi level differed by a median of 0.006 eV (2% of its depth), and for one in ten by over 0.04 eV (9%). Its effect on the mass differed by under 4% of the mass for nine in ten."], "members": [{"member": "3.12% of the Zn sites (6.6×10²⁰ cm⁻³)", "note": "In r²SCAN, TASK and LAK it has a moment.", "TASK": 10.0, "LAK": 5.0}, {"member": "6.25% of the Zn sites (1.3×10²¹ cm⁻³)", "note": "In HSE06, r²SCAN, TASK and LAK it has a moment. In TASK it mixes so much with the band that its mass is rough.", "HSE06": 0.0, "r²SCAN": 8.0, "TASK": 21.0, "LAK": 9.0}, {"member": "12.5% of the Zn sites (2.6×10²¹ cm⁻³)", "note": "In HSE06, r²SCAN, TASK and LAK it has a moment. In r²SCAN its own states pin the Fermi level, so its carriers are a rough estimate, which is very sensitive to its bonds and the k-mesh. In TASK its carriers are neither clearly free nor clearly bound. In TASK a band edge isn't well defined. In LAK it mixes so much with the band that its mass is rough.", "HSE06": 1.0, "LAK": 23.0}], "agreement": {"margin": 8.0, "all methods": {"on_each_member's_sign": {"agree": 0, "disagree": 0, "too_close_to_tell": 3}, "on_each_pair's_order": {"agree": 0, "disagree": 0, "too_close_to_tell": 2}}, "TASK against LAK": {"on_each_member's_sign": {"agree": 1, "disagree": 0, "too_close_to_tell": 1}, "on_each_pair's_order": {"agree": 0, "disagree": 0, "too_close_to_tell": 1}, "mean_difference": 8.5, "mean_absolute_difference_as_percent_of_the_mean_size": null, "mean_absolute_difference_in_changes_between_members_as_percent_of_their_mean_size": null}, "HSE06 against LAK": {"on_each_member's_sign": {"agree": 0, "disagree": 0, "too_close_to_tell": 2}, "on_each_pair's_order": {"agree": 0, "disagree": 0, "too_close_to_tell": 1}, "mean_difference": -15.5, "mean_absolute_difference_as_percent_of_the_mean_size": 96.9, "mean_absolute_difference_in_changes_between_members_as_percent_of_their_mean_size": 92.9}}}, {"quantity": "the rise of the vertical absorption edge with electrons, at the undoped lattice, in eV", "methods_and_checks": ["Plane-wave PAW calculations in VASP 6.6.1 (our patched build) of ordered supercells with the undoped lattice, on r²SCAN's structures (with rVV10 in a layered host), with no spin–orbit coupling. Our own script unfolds their bands onto the host's. None of these functionals has the carriers' dynamical screening, which narrows a real doped crystal's gap, and only the hybrid has part of their exchange. The rise of the absorption edge, or of the Fermi level over the valence edge, missed our check: for 10 donors in oxides and GaN, HSE06's was always above the measured one, by a median of 0.24 eV, or 82%, and the meta-GGAs' by 0.23 to 0.29 eV. It had the right order in 39 of the 41 pairs of one lab's samples that differ by over 0.05 eV."], "members": [{"member": "3.12% of the Zn sites (6.6×10²⁰ cm⁻³)", "note": "In r²SCAN, TASK and LAK it has a moment.", "TASK": 0.638, "LAK": 0.746}, {"member": "6.25% of the Zn sites (1.3×10²¹ cm⁻³)", "note": "In HSE06, r²SCAN, TASK and LAK it has a moment. In TASK it mixes so much with the band that its mass is rough.", "HSE06": 1.046, "r²SCAN": 1.111, "TASK": 0.95, "LAK": 1.109}, {"member": "12.5% of the Zn sites (2.6×10²¹ cm⁻³)", "note": "In HSE06, r²SCAN, TASK and LAK it has a moment. In r²SCAN its own states pin the Fermi level, so its carriers are a rough estimate, which is very sensitive to its bonds and the k-mesh. In TASK its carriers are neither clearly free nor clearly bound. In TASK a band edge isn't well defined. In LAK it mixes so much with the band that its mass is rough.", "HSE06": 1.527, "r²SCAN": 1.583, "LAK": 1.596}], "agreement": {"margin": 0.03, "all methods": {"on_each_member's_sign": {"agree": 3, "disagree": 0}, "on_each_pair's_order": {"agree": 2, "disagree": 0}}, "TASK against LAK": {"on_each_member's_sign": {"agree": 2, "disagree": 0}, "on_each_pair's_order": {"agree": 1, "disagree": 0}, "mean_difference": -0.134, "mean_absolute_difference_as_percent_of_the_mean_size": 14.4, "mean_absolute_difference_in_changes_between_members_as_percent_of_their_mean_size": 14.0}, "HSE06 against LAK": {"on_each_member's_sign": {"agree": 2, "disagree": 0}, "on_each_pair's_order": {"agree": 1, "disagree": 0}, "mean_difference": -0.066, "mean_absolute_difference_as_percent_of_the_mean_size": 4.9, "mean_absolute_difference_in_changes_between_members_as_percent_of_their_mean_size": 1.2}, "r²SCAN against LAK": {"on_each_member's_sign": {"agree": 2, "disagree": 0}, "on_each_pair's_order": {"agree": 1, "disagree": 0}, "mean_difference": -0.0055, "mean_absolute_difference_as_percent_of_the_mean_size": 0.6, "mean_absolute_difference_in_changes_between_members_as_percent_of_their_mean_size": 3.1}}}, {"quantity": "the lattice's mean linear strain over the dopants' density, in Å³", "methods_and_checks": [{"for": ["3.12% of the Zn sites (6.6×10²⁰ cm⁻³)", "6.25% of the Zn sites (1.3×10²¹ cm⁻³)"], "about": "r²SCAN in VASP 6.6.1 (our patched build): the stress of an ordered supercell, relaxed at the undoped lattice, over the host's stiffness. Against measured lattices, for 17 dopants in Si, Ge, diamond, GaAs, GaSb and two oxides, the median error in the strain over the dopants' density was 0.25 Å³, or 9%, with every sign right, which passed our check. In those oxides, Nb's in SrTiO₃ was 1% too large, and Sn's in In₂O₃ 37% too small. It has no layered host."}, {"for": ["12.5% of the Zn sites (2.6×10²¹ cm⁻³)"], "about": "r²SCAN in VASP 6.6.1 (our patched build): the stress of an ordered supercell, relaxed at the undoped lattice, over the host's stiffness. Against measured lattices, for 17 dopants in Si, Ge, diamond, GaAs, GaSb and two oxides, the median error in the strain over the dopants' density was 0.25 Å³, or 9%, with every sign right, which passed our check. In those oxides, Nb's in SrTiO₃ was 1% too large, and Sn's in In₂O₃ 37% too small. It has no layered host. "}], "members": [{"member": "3.12% of the Zn sites (6.6×10²⁰ cm⁻³)", "note": "In r²SCAN, TASK and LAK it has a moment.", "r²SCAN": 6.19}, {"member": "6.25% of the Zn sites (1.3×10²¹ cm⁻³)", "note": "In HSE06, r²SCAN, TASK and LAK it has a moment. In TASK it mixes so much with the band that its mass is rough.", "r²SCAN": 5.96}, {"member": "12.5% of the Zn sites (2.6×10²¹ cm⁻³)", "note": "In HSE06, r²SCAN, TASK and LAK it has a moment. In r²SCAN its own states pin the Fermi level, so its carriers are a rough estimate, which is very sensitive to its bonds and the k-mesh. In TASK its carriers are neither clearly free nor clearly bound. In TASK a band edge isn't well defined. In LAK it mixes so much with the band that its mass is rough.", "r²SCAN": 5.82}]}]}